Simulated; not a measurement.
{"formula": "Sc2In4O9", "space_group": "P-3c1", "property": "point defect", "of": {"defect": "interstitial Sc"}, "method": {"name": "HSE06 supercell at one k-point, with the atoms held where r²SCAN left them after a search in PBEsol, and corrected for its size", "program": "VASP 6.6.1, with our DFT code for the band gap and the permittivities, and pydefect 0.10.1 for the correction", "known_error": "This sort of defect wasn't checked systematically, but donors' levels deeper than 0.1 eV were 0.3 eV from measured ones on average, and anion vacancies' 0.5 eV."}, "notes": ["Charges from +3 to +1 were calculated, in a supercell of 120 atoms whose images lie 10.9 Å apart. There, at one mean-value k-point, away from Γ, VASP relaxed six defect structures with PBEsol, and then, with r²SCAN, the best at each charge that the defect held. A relaxation stops, often at its first step in the second functional, once it is predicted to gain under 4 meV more in the first or 8 meV in the second, and that gain is counted. One that runs out of steps may have up to 50 meV left. The size correction (after Kumagai and Oba) uses a static permittivity of 13.3 to 15.8 by axis.", "Where Sc has a partly filled d or f shell, its levels are less sure, since its structures and spins come from semilocal functionals, and a hybrid too can misplace such a shell.", "Only its likeliest places were calculated, so a lower one may have been missed. Only the nearest neighbours are listed, so longer bonds may be left out.", "The remaining notes are on the crystal's structure and ground state.", "The gap in r²SCAN is typically 20 to 30% too narrow, by our tests."], "caution": "Some of these results are doubtful; see the notes after them.", "values": {"host_band_gap_eV": 4.01, "stable_charges": null, "transition_levels": [{"charges": "+3/+2", "above_valence_band_eV": null, "below_conduction_band_eV": null}, {"charges": "+2/+1", "above_valence_band_eV": null, "below_conduction_band_eV": null}, {"charges": "+1/0", "above_valence_band_eV": null, "below_conduction_band_eV": null}]}, "structure": {"cell": {"a": 5.441, "c": 14.524}, "sites": [["Sc", "4c", 0, 0, 0.1448], ["In", "4d", "1/3", "2/3", 0.0233], ["In", "4d", "1/3", "2/3", 0.3096], ["O", "6f", 0.2903, 0, 0.25], ["O", "12g", 0.0359, 0.3604, 0.9161]], "relaxed_in": "r²SCAN", "starting_structure": "a calculated one from the Alexandria database"}, "ground_state": {"method": "r²SCAN", "program": "our DFT code", "energy_above_hull_meV_per_atom": 41, "magnetic_order": "none"}, "notes_on_the_results": {"notes": ["VASP then ran HSE06 on two of the defect's structures and on the perfect cell, with the atoms held. Those are the states that were stable in r²SCAN or might become so, with any other spin that lay lowest in PBEsol but that neither of the two could hold, and the hybrid hasn't tested any other charge. The valence-band top is the perfect cell's highest level, moved by r²SCAN's step from its k-point to the true top, and the gap of 4.0 eV is HSE06's by our DFT code.", "As the Fermi level rises through the gap, the defect's charge seems to go from +3 to +2, then +1, then 0. (+3/+2) isn't settled: at a charge of +2, the study in r²SCAN, with self-interaction taken out, traps its electron, and the hybrid binds it less than that study does, and by under 0.6 eV if at all, on a structure from that study. (+2/+1) isn't settled: at a charge of +2, the study in r²SCAN, with self-interaction taken out, traps its electron, and the hybrid binds it less than that study does, and by under 0.6 eV if at all, on a structure from that study. (+1/0) isn't settled: at a charge of +1, a further electron may well be held like the one before it, but this method can't show by how much. It isn't known whether the defect can turn negative.", "Counting from the valence-band top, the study from r²SCAN's energies, in the same gap, has (+3/+2) at 3.24 eV; (+2/+1) not settled; (+1/0) not settled. That study's energy at a charge of +2 isn't plain r²SCAN's, whose self-interaction tends to spread a carrier. The trapped electron's energy is taken from its orbital, as calculated in the same structure without that carrier. Not all of that study's levels are settled.", "At a charge of +3, it has 6 O at 2.09 Å.", "With self-interaction taken out, the study in r²SCAN traps an electron 0.77 eV from the conduction-band bottom, at a charge of +2. Methods can differ by half an eV or more on such a carrier, even on one structure.", "These further numbers aren't settled. A state at a charge of +2 isn't counted, since a carrier is bound less than in r²SCAN with its self-interaction taken out. If it is counted, then by HSE06's own states, at +3 and +2, (+3/+2) lies 0.19 eV below the conduction-band bottom.", "HSE06 often makes so wide a gap too narrow, by a few tenths of an eV or, in the widest, by over 2 eV, so levels may lie further from one edge or both than is given, and one just inside the true gap may be missed."]}, "run_times": {"this_property": ["Our DFT code, r²SCAN single point (30 atoms, 36 k-points): 14 s on 4 vCPUs (Intel Xeon).", "Our DFT code, HSE06 single point with band energies (30 atoms, 36 k-points, bands at 2 k-points): 3.5 min on 16 vCPUs (Intel Xeon).", "Our DFT code, r²SCAN single point with band energies (30 atoms, 54 k-points, bands at 4 k-points): 11 s on 4 vCPUs (Intel Xeon 6975P-C).", "Our DFT code, r²SCAN DFPT Γ-point phonons, permittivity and Born charges with their ground state (30 atoms, 36 k-points, further k-points of its own for the field's response): 2.0 min on 16 vCPUs (Intel Xeon).", "pydefect, finite-size charge corrections, 13 runs: 2 to 5 s each on 4 vCPUs (AMD EPYC), summing to 37 s.", "Its runs, timed or not, include those on the perfect crystal, and the semilocal search for the defect's structures."]}}